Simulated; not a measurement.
{"series": "Guests put into the same voids of amorphous Ti₄₂C₁₇N₄₁, in which only the guest changes", "guest": "Ta", "host": "amorphous Ti₄₂C₁₇N₄₁", "what": "One extra Ta atom, put in turn into each cell's roomiest void and the roomiest that lies 4.5 Å or more from that, and the lowest way that was found out of the place in which it comes to rest. That can be the site of a host atom, which it has pushed away. These are single hops, often uphill or with neighbours moving too, and not a path across the film.", "method": "Plane-wave PAW DFT in our DFT code, in neutral cells at the host's own lattice, with a Gaussian smearing of 0.1 eV and no vibrational terms. r²SCAN relaxed the atoms to about 0.025 eV/Å, and ran climbing-image elastic bands to 0.06, at the one k-point (¼, ¼, ¼) and without the program's default test that a top has only one unstable direction. Its energies are single points with a search for lower electronic states, on a shifted 2×2×2 mesh, with a smooth cutoff centred on 510 eV, and are extrapolated to no smearing. PBEsol and RPBE have the same structures, scaled to the host's volume in that functional, with no relaxation or search of their own, so a very low barrier can come out negative. They start from r²SCAN's state, or for a foreign guest from V to Ni afresh, with a moment on it.", "search": "The learned potential PET-MAD-S 1.6 let the guest fall, up to six times, to any lower state that it found within 2 Å or behind a barrier under 0.3 eV. It then pulled it in up to 16 directions until it rested in a well 2 Å or more away, and relaxed up to six of those paths. r²SCAN ran up to four of the lowest. From r²SCAN's start, another learned potential then made bands to up to 32 points around the guest, and r²SCAN ran up to three of the lowest. Where r²SCAN met a lower start, both searches proposed again from there, for up to six rounds in all. r²SCAN's lowest band from the last start that moves the guest 1.8 Å or more is given, with any that ends in a well preferred. In 2 of the voids a like guest's result pointed to a much lower path or site, so its path, or its whole structure with this guest in its place, was tried too, with more rounds from any lower start. ", "definitions": "The solution energy is the cell's with the guest, less the host's and that of an atom of the guest's element. Where the host relaxed to a lower state once the guest was taken out, that state is the reference (host_settled_by_eV). The barrier is the path's top over its start, and the top over the element is the sum of those two. Any settling of the glass along the path counts in its top and end. An element's reference is its crystal, relaxed in each functional: body-centred cubic Ta. A rate is (kT/h) exp(−barrier/kT), with that prefactor assumed, for a guest that is already at the start. It ignores the hop back, and so is no rate of diffusion. Neighbours lie within 0.45 Å of the sum of the two covalent radii. Charges and volumes are Bader's, and are null where the program warned of unstable basins at or beside the guest, and for Be, whose charges proved erratic. Moments are Hirshfeld's, and in a host that is otherwise no magnet a small one on the cell alone may be an artefact. atoms_near lists those within 3.6 Å of the guest, by their x, y and z from it in Å. band is at the one k-point, and gives each image's distance of the guest from its start in Å, and its energy in eV. Of the other bands, an unfinished one was usually stopped as too high, so its top is no saddle, and one to no well ends under 0.05 eV below its top. band's_warnings are the program's own codes. estimated_change_at_a_relaxed_volume_eV comes from the pressures and the bulk modulus, and isn't included in any value.", "lab_check": "This missed its check. It rests on three loose measurements of Cu's activation energy, with a mark of 25% on average. The last probably includes the energy of solution, and our mean top over the element is 58% under it. We found no value that we could use for amorphous Ta–N, Ta–Si–N, Ti–Si–N, W–N or a carbide. In 32 scored cases in metallic glasses the same barrier was on average 53% off, and too low in all. So these single hops' barriers and rates shouldn't be taken for those of long-range diffusion. No solution energy was checked.", "known_errors": "Sites differ, so in nitrides and carbides a case's mean solution energy has a standard error of about 0.24 eV (34% of its typical size), and its mean barrier one of 0.23 eV (18%). In other hosts those are 0.16 eV (26%) and 0.18 eV (16%). A missed path leaves a barrier too high, and a missed site leaves a solution energy too high and usually its barrier too low. A settling of the glass that no run exposed counts as binding, and leaves a solution energy too low. The later rounds of the search lowered the first round's top by over 0.1 eV in 161 of 791 voids. In 5% of hops the motion across the top is chiefly the host's, so the barrier of the guest's own step may differ. In 15 cases, a search twice as hard from another seed moved 90 solution energies by a mean of 0.24 eV (31% of their mean size): 22 down and 14 up by over 0.1 eV, and at worst by 2.0. It moved 88 barriers by a mean of 0.29 eV (22% of their mean size): 22 down and 24 up by over 0.1 eV, and at worst by 2.5. It moved those 15 cases' mean barriers by a mean of 0.16 eV (12% of their mean size). Going from the one k-point to the mesh moved 1309 barriers of voids and vacancies by a mean of 0.05 eV (5% of their mean size), and a 3×3×3 mesh then moved 16 voids' barriers by a mean of 0.02 eV (1% of their mean size). VASP's r²SCAN, on the same structures, differed from 23 barriers by a mean of 0.005 eV (0.5% of their mean size). The test of a top's order left 13 voids' barriers unchanged, 12 of them in metallic glasses. Three more, in trial cells of nitrides, gave no comparison, as the repeat found a lower start. No larger cell was tried.", "the_host": {"cells": "3 periodic cells with no surface, chosen from four or five for a low energy and no strong Bragg peak, though so small a cell can be partly ordered or demixed. Learned potentials quenched them from the melt (NEP89, under 1 GPa, at about 100 K/ps; PET-MAD-S 1.6 at about 800 K/ps), with springs to keep hot anions from pairing. The learned PET-MAD-S 1.6 annealed each briefly and kept whichever of 380 or more local disturbances, swaps of unlike atoms among them, lowered it, and r²SCAN relaxed it to about zero stress. Such a glass can still settle further, and a deposited film can be more porous, less pure or crystalline.", "atoms_in_a_cell": {"C": 20, "N": 50, "Ti": 50}, "in_r²SCAN_without_spin": {"density_g_cm3": 4.28, "one_cell's_rough_bulk_modulus_GPa": 150, "states_at_the_Fermi_level_per_eV_and_atom": 0.25, "mean_Bader_charges_e": {"C": -0.75, "N": -1.59, "Ti": 1.89}}}, "over_the_voids": {"solution_energy_eV": {"count": 6, "mean": {"r²SCAN": -0.67, "PBEsol": -1.39, "RPBE": -0.55}, "r²SCAN's_range": [-3.54, 0.98], "r²SCAN's_standard_error": 0.63, "methods'_agreement_beyond_0.05_eV": {"on_each_member's_sign": {"agree": 5, "disagree": 1}, "on_each_pair's_order": {"agree": 14, "disagree": 0, "too_close_to_tell": 1}}}, "barrier_eV": {"count": 6, "mean": {"r²SCAN": 1.42, "PBEsol": 1.29, "RPBE": 1.37}, "r²SCAN's_range": [0.58, 2.05], "r²SCAN's_standard_error": 0.21, "methods'_agreement_beyond_0.05_eV": {"on_each_member's_sign": {"agree": 6, "disagree": 0}, "on_each_pair's_order": {"agree": 13, "disagree": 0, "too_close_to_tell": 2}}}, "top_over_the_element_eV": {"count": 6, "mean": {"r²SCAN": 0.75, "PBEsol": -0.1, "RPBE": 0.82}, "r²SCAN's_range": [-2.02, 2.32], "r²SCAN's_standard_error": 0.64, "methods'_agreement_beyond_0.05_eV": {"on_each_member's_sign": {"agree": 5, "disagree": 1}, "on_each_pair's_order": {"agree": 14, "disagree": 0, "too_close_to_tell": 1}}}}, "voids": [{"cell": 1, "solution_energy_eV": {"r²SCAN": -1.04, "PBEsol": -1.49, "RPBE": -0.95}, "barrier_eV": {"r²SCAN": 1.25, "PBEsol": 0.73, "RPBE": 1.03}, "top_over_the_element_eV": {"r²SCAN": 0.22, "PBEsol": -0.76, "RPBE": 0.08}, "end_over_start_eV": {"r²SCAN": 0.81, "PBEsol": 0.33, "RPBE": 0.51}, "log10_of_the_hop's_rate_per_s": {"100 °C": {"r²SCAN": -4.0, "PBEsol": 3.1, "RPBE": -1.0, "spread": 7.1}, "400 °C": {"r²SCAN": 3.8, "PBEsol": 7.7, "RPBE": 5.4, "spread": 3.9}}, "in_r²SCAN": {"start's_distance_from_the_void_Å": 1.6, "at_the_start": {"neighbours": {"C": {"count": 4, "shortest_Å": 2.18, "mean_Å": 2.31}, "N": {"count": 3, "shortest_Å": 1.99, "mean_Å": 2.08}, "Ti": {"count": 6, "shortest_Å": 2.8, "mean_Å": 3.21}}, "charge_e": 2.19, "volume_Å³": 12.4, "moment_μB": 0.0, "atoms_near": "N -1.45 -1.01 -0.93; N 1.32 -1.49 -0.69; N -0.10 -0.27 2.12; C 1.11 1.31 -1.34; C -1.38 -0.33 1.72; C 0.17 2.20 -0.83; C -0.17 2.42 0.52; Ti -0.04 -1.45 -2.39; C 0.76 2.54 1.54; Ti -2.90 -0.97 0.70; Ti 2.49 -0.28 -1.94; Ti -0.79 -2.40 1.95; N -0.88 0.08 -3.31; C 1.56 1.43 -2.70; N -0.35 -3.43 0.40; Ti -0.63 2.02 -2.77; Ti -2.77 0.16 -2.14; N -2.44 1.95 -1.74"}, "host_atoms_displaced_over_1_Å_at_the_start": {"Ti": 2}, "rise_in_the_cell's_pressure_on_insertion_GPa": 2.51, "estimated_change_at_a_relaxed_volume_eV": {"solution_energy": -0.16, "barrier": 0.03}, "at_the_top": {"neighbours": {"C": {"count": 2, "shortest_Å": 2.34, "mean_Å": 2.4}, "N": {"count": 4, "shortest_Å": 2.1, "mean_Å": 2.17}, "Ti": {"count": 8, "shortest_Å": 2.65, "mean_Å": 3.14}}, "charge_e": 2.05, "volume_Å³": 12.3, "moment_μB": 0.0, "atoms_near": "N -0.44 0.65 1.95; N 0.16 0.16 -2.16; N -1.29 -1.58 -0.83; N -1.41 1.65 -0.41; C 2.28 0.52 0.11; C 1.10 -1.85 1.20; Ti -1.89 0.00 -1.86; Ti 1.33 1.58 1.80; Ti -0.37 -2.81 0.28; C 2.76 0.15 -1.16; Ti -1.72 -1.06 2.38; Ti -0.07 -1.95 -2.54; Ti -2.38 1.60 1.51; C -3.10 -0.23 0.91; N 1.18 -2.91 -1.15; N 2.16 -1.88 1.87; C 3.19 0.79 1.15"}, "moving_most_across_the_top": "Ti, 2.7 Å from the guest", "at_the_end": {"neighbours": {"C": {"count": 3, "shortest_Å": 2.59, "mean_Å": 2.76}, "N": {"count": 4, "shortest_Å": 1.98, "mean_Å": 2.12}, "Ti": {"count": 9, "shortest_Å": 2.76, "mean_Å": 3.16}}, "charge_e": 2.09, "volume_Å³": 12.5, "moment_μB": 0.0}, "jump_Å": 3.66, "neighbours_left_behind": 9, "other_atoms_that_moved_over_1_Å": ["Ti 2.5"], "band": [[0.0, 0.0], [0.4, 0.57], [1.1, 0.21], [1.4, 0.54], [1.6, 0.36], [1.9, 0.74], [2.3, 1.01], [2.8, 1.14], [3.2, 1.24], [3.4, 0.9], [3.7, 0.82]], "other_bands'_tops_eV": ["1.42", "2.68", "0.76 (to no well)", "2.26 (unfinished)", "2.68 (unfinished)"], "moved_with_spin": false, "rise_in_the_cell's_pressure_from_start_to_top_GPa": -0.2}}, {"cell": 1, "solution_energy_eV": {"r²SCAN": -3.54, "PBEsol": -4.54, "RPBE": -3.45}, "barrier_eV": {"r²SCAN": 1.52, "PBEsol": 1.42, "RPBE": 1.69}, "top_over_the_element_eV": {"r²SCAN": -2.02, "PBEsol": -3.12, "RPBE": -1.76}, "end_over_start_eV": {"r²SCAN": 0.29, "PBEsol": 0.43, "RPBE": 0.42}, "log10_of_the_hop's_rate_per_s": {"100 °C": {"r²SCAN": -7.6, "PBEsol": -6.3, "RPBE": -9.9, "spread": 3.6}, "400 °C": {"r²SCAN": 1.8, "PBEsol": 2.5, "RPBE": 0.5, "spread": 2.0}}, "in_r²SCAN": {"start's_distance_from_the_void_Å": 1.5, "at_the_start": {"neighbours": {"C": {"count": 1, "shortest_Å": 2.18, "mean_Å": 2.18}, "N": {"count": 4, "shortest_Å": 1.97, "mean_Å": 2.04}, "Ti": {"count": 8, "shortest_Å": 2.9, "mean_Å": 3.22}}, "charge_e": 2.36, "volume_Å³": 11.8, "moment_μB": 0.0}, "host_atoms_displaced_over_1_Å_at_the_start": {"C": 2, "N": 2, "Ti": 2}, "rise_in_the_cell's_pressure_on_insertion_GPa": 1.17, "estimated_change_at_a_relaxed_volume_eV": {"solution_energy": -0.03, "barrier": 0.03}, "at_the_top": {"neighbours": {"C": {"count": 1, "shortest_Å": 2.18, "mean_Å": 2.18}, "N": {"count": 4, "shortest_Å": 2.02, "mean_Å": 2.21}, "Ti": {"count": 8, "shortest_Å": 2.93, "mean_Å": 3.19}}, "charge_e": 2.08, "volume_Å³": 13.2, "moment_μB": 0.0, "atoms_near": "N 1.17 -0.98 1.32; N -1.47 1.37 -0.29; N -0.35 -1.89 -0.74; C 0.98 1.72 -0.91; N -0.67 0.84 2.53; Ti -2.91 -0.03 -0.38; Ti 2.85 -0.82 0.13; Ti -0.73 2.11 -2.11; C -0.65 0.20 -3.05; C 2.41 -0.10 -2.02; Ti 0.84 -2.95 0.82; Ti 0.07 -0.97 3.03; Ti -1.09 -1.77 -2.44; Ti -2.51 0.15 2.24; N 0.81 3.09 -1.08; N -3.00 -1.59 0.99"}, "moving_most_across_the_top": "the guest", "at_the_end": {"neighbours": {"C": {"count": 3, "shortest_Å": 2.04, "mean_Å": 2.12}, "N": {"count": 3, "shortest_Å": 2.2, "mean_Å": 2.21}, "Ti": {"count": 8, "shortest_Å": 2.79, "mean_Å": 3.07}}, "charge_e": 2.17, "volume_Å³": 11.1, "moment_μB": 0.0}, "jump_Å": 2.11, "neighbours_left_behind": 7, "other_atoms_that_moved_over_1_Å": [], "band": [[0.0, 0.0], [0.1, 0.46], [0.2, 1.18], [0.8, 1.08], [0.9, 1.42], [1.0, 1.26], [1.3, 1.54], [1.9, 0.78], [2.1, 0.36]], "other_bands'_tops_eV": ["2.67", "2.67", "4.03 (unfinished)", "4.50 (unfinished)"], "moved_with_spin": false, "rise_in_the_cell's_pressure_from_start_to_top_GPa": -1.51}}, {"cell": 2, "solution_energy_eV": {"r²SCAN": -0.41, "PBEsol": -1.17, "RPBE": -0.2}, "barrier_eV": {"r²SCAN": 2.05, "PBEsol": 1.96, "RPBE": 1.84}, "top_over_the_element_eV": {"r²SCAN": 1.65, "PBEsol": 0.79, "RPBE": 1.63}, "end_over_start_eV": {"r²SCAN": 0.92, "PBEsol": 0.89, "RPBE": 0.81}, "log10_of_the_hop's_rate_per_s": {"100 °C": {"r²SCAN": -14.9, "PBEsol": -13.6, "RPBE": -11.9, "spread": 3.0}, "400 °C": {"r²SCAN": -2.2, "PBEsol": -1.6, "RPBE": -0.6, "spread": 1.6}}, "in_r²SCAN": {"start's_distance_from_the_void_Å": 0.7, "at_the_start": {"neighbours": {"N": {"count": 6, "shortest_Å": 2.07, "mean_Å": 2.14}, "Ti": {"count": 11, "shortest_Å": 2.93, "mean_Å": 3.27}}, "charge_e": 2.35, "volume_Å³": 10.9, "moment_μB": 0.0}, "host_atoms_displaced_over_1_Å_at_the_start": {"N": 1, "Ti": 1}, "rise_in_the_cell's_pressure_on_insertion_GPa": -0.01, "estimated_change_at_a_relaxed_volume_eV": {"solution_energy": 0.0, "barrier": -0.04}, "at_the_top": {"neighbours": {"C": {"count": 1, "shortest_Å": 2.22, "mean_Å": 2.22}, "N": {"count": 5, "shortest_Å": 1.96, "mean_Å": 2.19}, "Ti": {"count": 8, "shortest_Å": 2.56, "mean_Å": 3.17}}, "charge_e": 2.14, "volume_Å³": 12.1, "moment_μB": 0.0, "atoms_near": "N -1.71 -0.01 -0.94; N 1.80 -0.17 -0.82; N -1.11 -0.31 1.72; C 1.06 0.34 -1.92; N 0.73 2.14 0.10; Ti 0.21 1.51 2.05; N 1.38 -2.01 1.14; Ti -0.86 0.39 -2.77; N 1.87 0.43 2.23; Ti 0.42 -1.34 2.61; Ti 2.92 0.88 0.52; Ti 0.74 2.62 -1.94; N -1.57 2.37 1.77; Ti -3.10 1.31 -0.19; Ti 2.41 -2.30 -0.54; N 0.84 -2.88 -1.89"}, "moving_most_across_the_top": "the guest", "at_the_end": {"neighbours": {"C": {"count": 1, "shortest_Å": 2.36, "mean_Å": 2.36}, "N": {"count": 5, "shortest_Å": 1.91, "mean_Å": 2.06}, "Ti": {"count": 9, "shortest_Å": 2.71, "mean_Å": 3.14}}, "charge_e": 2.3, "volume_Å³": 10.7, "moment_μB": 0.0, "cell's_moment_μB": 0.4}, "jump_Å": 2.08, "neighbours_left_behind": 9, "other_atoms_that_moved_over_1_Å": ["Ti 1.4", "N 1.1"], "band": [[0.0, 0.0], [0.2, 0.15], [0.4, 0.1], [0.1, 0.2], [0.5, 0.06], [0.5, 0.3], [0.9, 1.36], [1.6, 2.11], [1.9, 1.87], [2.1, 1.39], [2.1, 1.0]], "other_bands'_tops_eV": ["2.11", "2.24 (unfinished)", "2.27 (unfinished)", "2.63 (unfinished)"], "moved_with_spin": false, "rise_in_the_cell's_pressure_from_start_to_top_GPa": 1.21}}, {"cell": 2, "solution_energy_eV": {"r²SCAN": 0.09, "PBEsol": -0.56, "RPBE": 0.43}, "barrier_eV": {"r²SCAN": 0.58, "PBEsol": 0.65, "RPBE": 0.65}, "top_over_the_element_eV": {"r²SCAN": 0.68, "PBEsol": 0.09, "RPBE": 1.08}, "end_over_start_eV": {"r²SCAN": -1.67, "PBEsol": -1.37, "RPBE": -1.69}, "log10_of_the_hop's_rate_per_s": {"100 °C": {"r²SCAN": 5.0, "PBEsol": 4.1, "RPBE": 4.1, "spread": 0.9}, "400 °C": {"r²SCAN": 8.8, "PBEsol": 8.3, "RPBE": 8.3, "spread": 0.5}}, "in_r²SCAN": {"start's_distance_from_the_void_Å": 1.1, "at_the_start": {"neighbours": {"C": {"count": 1, "shortest_Å": 2.82, "mean_Å": 2.82}, "N": {"count": 4, "shortest_Å": 1.99, "mean_Å": 2.07}, "Ti": {"count": 8, "shortest_Å": 2.71, "mean_Å": 3.2}}, "charge_e": 1.77, "volume_Å³": 15.8, "moment_μB": 0.0, "cell's_moment_μB": 0.3}, "host_atoms_displaced_over_1_Å_at_the_start": {}, "rise_in_the_cell's_pressure_on_insertion_GPa": -0.44, "estimated_change_at_a_relaxed_volume_eV": {"solution_energy": 0.0, "barrier": 0.0}, "at_the_top": {"neighbours": {"C": {"count": 2, "shortest_Å": 2.23, "mean_Å": 2.28}, "N": {"count": 4, "shortest_Å": 1.98, "mean_Å": 2.21}, "Ti": {"count": 7, "shortest_Å": 2.7, "mean_Å": 3.19}}, "charge_e": 2.03, "volume_Å³": 13.5, "moment_μB": 0.0}, "moving_most_across_the_top": "the guest", "at_the_end": {"neighbours": {"C": {"count": 3, "shortest_Å": 2.35, "mean_Å": 2.38}, "N": {"count": 4, "shortest_Å": 2.06, "mean_Å": 2.15}, "Ti": {"count": 9, "shortest_Å": 2.91, "mean_Å": 3.22}}, "charge_e": 1.99, "volume_Å³": 12.6, "moment_μB": 0.0}, "jump_Å": 3.2, "neighbours_left_behind": 10, "other_atoms_that_moved_over_1_Å": ["Ti 1.0"], "band": [[0.0, 0.0], [0.4, 0.28], [0.9, 0.42], [1.1, 0.53], [1.6, 0.33], [1.9, 0.31], [2.2, 0.27], [2.5, 0.1], [3.0, -0.9], [3.2, -1.31], [3.2, -1.62]], "other_bands'_tops_eV": ["0.53", "1.08 (unfinished)", "2.36 (unfinished)"], "moved_with_spin": false, "rise_in_the_cell's_pressure_from_start_to_top_GPa": -0.13}}, {"cell": 3, "took_the_site_of_a_host_atom": "Ti", "solution_energy_eV": {"r²SCAN": -0.11, "PBEsol": -0.82, "RPBE": -0.18}, "end_over_start_eV": {"PBEsol": 1.05, "RPBE": 1.18}, "log10_of_the_hop's_rate_per_s": {"100 °C": {"r²SCAN": -11.3, "PBEsol": -9.1, "RPBE": -11.3, "spread": 2.2}, "400 °C": {"r²SCAN": -0.2, "PBEsol": 1.0, "RPBE": -0.3, "spread": 1.3}}, "in_r²SCAN": {"start's_distance_from_the_void_Å": 2.4, "at_the_start": {"neighbours": {"N": {"count": 5, "shortest_Å": 1.93, "mean_Å": 2.07}, "Ti": {"count": 10, "shortest_Å": 2.71, "mean_Å": 3.23}}, "charge_e": 2.21, "volume_Å³": 12.0, "moment_μB": 0.0, "atoms_near": "N -1.41 -1.21 0.49; N 1.32 -0.95 -1.10; N -0.42 1.91 0.75; N 1.18 -0.26 1.73; N -1.27 0.46 -1.81; Ti -1.80 1.93 -0.64; Ti -0.44 -1.43 2.35; Ti 1.84 -2.12 0.59; Ti 0.92 1.76 2.30; Ti 0.02 -0.35 -3.02; N -0.68 -2.13 -2.51; N 0.35 -3.02 1.54; Ti -3.32 -0.47 0.86; Ti -1.96 1.92 2.19; Ti -2.46 -1.53 -2.00"}, "host_atoms_displaced_over_1_Å_at_the_start": {"Ti": 1}, "rise_in_the_cell's_pressure_on_insertion_GPa": 1.99, "estimated_change_at_a_relaxed_volume_eV": {"solution_energy": -0.1, "barrier": 0.07}, "at_the_top": {"neighbours": {"N": {"count": 6, "shortest_Å": 1.89, "mean_Å": 2.27}, "Ti": {"count": 7, "shortest_Å": 2.82, "mean_Å": 3.08}}, "charge_e": 2.27, "volume_Å³": 12.4, "moment_μB": 0.0}, "moving_most_across_the_top": "the guest", "at_the_end": {"neighbours": {"N": {"count": 6, "shortest_Å": 1.9, "mean_Å": 2.25}, "Ti": {"count": 6, "shortest_Å": 2.68, "mean_Å": 2.95}}, "charge_e": 2.1, "volume_Å³": 12.0, "moment_μB": 0.0}, "jump_Å": 2.02, "neighbours_left_behind": 9, "other_atoms_that_moved_over_1_Å": [], "band": [[0.0, 0.0], [0.2, 0.57], [0.8, 0.49], [1.1, 0.67], [1.5, 1.76], [1.9, 1.33], [2.0, 1.03]], "other_bands'_tops_eV": ["1.76", "1.76", "1.78", "2.47", "1.52 (to no well)"], "moved_with_spin": false, "rise_in_the_cell's_pressure_from_start_to_top_GPa": -0.8}}, {"cell": 3, "solution_energy_eV": {"r²SCAN": 0.98, "PBEsol": 0.22, "RPBE": 1.03}, "barrier_eV": {"r²SCAN": 1.34, "PBEsol": 1.37, "RPBE": 1.25}, "top_over_the_element_eV": {"r²SCAN": 2.32, "PBEsol": 1.59, "RPBE": 2.27}, "end_over_start_eV": {"r²SCAN": 0.54, "PBEsol": 0.69, "RPBE": 0.46}, "log10_of_the_hop's_rate_per_s": {"100 °C": {"r²SCAN": -5.2, "PBEsol": -5.6, "RPBE": -3.9, "spread": 1.7}, "400 °C": {"r²SCAN": 3.1, "PBEsol": 2.9, "RPBE": 3.8, "spread": 0.9}}, "in_r²SCAN": {"start's_distance_from_the_void_Å": 0.5, "at_the_start": {"neighbours": {"C": {"count": 1, "shortest_Å": 2.56, "mean_Å": 2.56}, "N": {"count": 6, "shortest_Å": 2.13, "mean_Å": 2.19}, "Ti": {"count": 8, "shortest_Å": 2.55, "mean_Å": 3.0}}, "charge_e": 1.81, "volume_Å³": 12.6, "moment_μB": 0.0, "atoms_near": "N -1.96 0.02 0.83; N 0.99 1.58 -1.07; N 0.36 1.52 1.51; N 0.88 -0.85 1.82; N -1.48 -1.30 -0.97; N 2.04 -0.86 -0.59; Ti 2.29 0.75 0.83; C -2.31 -1.11 0.12; Ti -0.84 0.29 2.62; Ti -0.09 2.84 0.11; Ti 1.44 -2.40 0.73; Ti 1.83 0.27 -2.29; Ti -2.67 1.64 -0.29; Ti -1.52 -0.76 -2.90; N 0.69 -3.22 -1.08; N 0.07 0.37 -3.46; Ti -1.28 -3.23 -0.38; N -1.47 2.89 -1.51"}, "host_atoms_displaced_over_1_Å_at_the_start": {}, "rise_in_the_cell's_pressure_on_insertion_GPa": 0.88, "estimated_change_at_a_relaxed_volume_eV": {"solution_energy": -0.02, "barrier": -0.02}, "at_the_top": {"neighbours": {"C": {"count": 1, "shortest_Å": 2.65, "mean_Å": 2.65}, "N": {"count": 6, "shortest_Å": 2.06, "mean_Å": 2.28}, "Ti": {"count": 9, "shortest_Å": 2.64, "mean_Å": 3.08}}, "charge_e": 1.58, "volume_Å³": 13.5, "moment_μB": 0.0}, "moving_most_across_the_top": "the guest", "at_the_end": {"neighbours": {"C": {"count": 1, "shortest_Å": 2.33, "mean_Å": 2.33}, "N": {"count": 6, "shortest_Å": 1.98, "mean_Å": 2.21}, "Ti": {"count": 7, "shortest_Å": 2.57, "mean_Å": 2.89}}, "charge_e": 2.0, "volume_Å³": 11.0, "moment_μB": 0.0}, "jump_Å": 2.82, "neighbours_left_behind": 9, "other_atoms_that_moved_over_1_Å": [], "band": [[0.0, 0.0], [0.7, 0.58], [0.9, 0.56], [1.0, 0.45], [1.8, 1.3], [2.1, 1.21], [2.1, 0.57], [2.7, 0.27], [2.8, 0.11], [2.8, 0.46], [2.8, 0.59]], "band's_warnings": ["neb_end_point"], "other_bands'_tops_eV": ["1.30", "1.37", "1.10 (to no well)", "1.48 (unfinished)", "2.69 (unfinished)"], "moved_with_spin": false, "rise_in_the_cell's_pressure_from_start_to_top_GPa": 0.36}}], "run_times": ["a search for paths on the learned potential PET-MAD-S 1.6 (121 atoms): 6,590 s on 16 vCPUs (AMD EPYC).", "r²SCAN relaxations and elastic bands in our DFT code, for a guest in a void, 14 runs (121 atoms): 29 to 188 s each on one H100.", "searches for saddles and their ends with a learned potential, and not DFT, 9 runs (121 atoms): 52 to 184 s each on one shared H100.", "r²SCAN relaxations and elastic bands in our DFT code, for a guest in a void, 8 runs (121 atoms): 841 to 2,332 s each on 16 vCPUs (AMD EPYC, AMD EPYC 9755, AMD EPYC 9R45, Intel Xeon, Intel Xeon 6975P-C).", "a search for paths on the learned potential PET-MAD-S 1.6, 5 runs (121 atoms): 1,696 to 3,373 s each on 4 vCPUs (AMD EPYC, AMD EPYC 9755).", "searches for lower electronic states, and single points in r²SCAN, PBEsol and RPBE, in our DFT code, 6 runs (121 atoms): 78 to 106 s each on one H100.", "r²SCAN relaxation of an element's crystal in our DFT code (1 atoms): 11 s on 8 vCPUs (AMD EPYC).", "PBEsol relaxation of an element's crystal in our DFT code (1 atoms): 8 s on 8 vCPUs (AMD EPYC).", "RPBE relaxation of an element's crystal in our DFT code (1 atoms): 9 s on 8 vCPUs (AMD EPYC).", "searches for lower electronic states, and single points in r²SCAN, PBEsol and RPBE, in our DFT code, 3 runs (120 atoms): 31 to 37 s each on one H200."]}